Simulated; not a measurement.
{"formula": "Rh2Pt3", "space_group": "I4/mmm", "property": "altermagnetism and spin splitting", "method": {"name": "r²SCAN", "program": "dft", "known_error": "Its classing of a given order agreed with a second analysis for all 137 antiferromagnets in our tests, so it is as sure as the calculated order and structure."}, "notes": ["The values leave out spin–orbit coupling.", "The remaining notes are on the crystal's structure and ground state.", "The magnetic orders were compared without spin–orbit coupling, which is strong on Rh, and can change which is lowest.", "r²SCAN can give a metal moments that are too large, or that the real one lacks, and can choose the wrong order."], "structure": {"cell": {"a": 2.744, "c": 19.56}, "sites": [["Rh", "4e", 0, 0, 0.4009], ["Pt", "2a", 0, 0, 0], ["Pt", "4e", 0, 0, 0.1976]], "relaxed_in": "r²SCAN", "starting_structure": "a calculated one from the Alexandria database"}, "values": {"is_altermagnet": false, "largest_spin_moment_within_a_sphere_μB": 0.74}, "ground_state": {"method": "r²SCAN", "program": "dft", "energy_above_hull_meV_per_atom": 4, "magnetic_order": "antiferromagnetic"}, "notes_on_the_results": {"notes": ["In the calculated order, spins are parallel out to 2.74 Å, and opposed in 1/5 of the Rh–Rh pairs at 3.88 Å and in all at 4.75 Å. The real crystal's pattern can be another.", "It isn't an altermagnet, since an inversion takes one spin's atoms to the other's, which makes the two spins' bands the same at every k-point. None of the orders that were searched is one."]}}